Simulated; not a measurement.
{"formula": "YCuSe2", "space_group": "C2/m", "property": "point defect", "of": {"defect": "Y on Cu's site"}, "method": {"name": "r²SCAN supercell at one k-point, searched from several starting structures in PBEsol, corrected for its size, and set against HSE06's band edges", "program": "VASP 6.6.1, with our DFT code for the band edges and the permittivity, and pydefect 0.10.1 for the correction"}, "notes": ["Charges from +2 to 0 were calculated, in a supercell of 48 atoms whose images lie 9.6 Å apart. There, at one mean-value k-point, away from Γ, VASP relaxed ten defect structures with PBEsol, and then, with r²SCAN, the best at each charge that the defect held. A relaxation stops, often at its first step in the second functional, once it is predicted to gain under 4 meV more in the first or 8 meV in the second, and that gain is counted. One that runs out of steps may have up to 50 meV left. The size correction (after Kumagai and Oba) uses a static permittivity of 11.2 to 15.9 by axis.", "The remaining notes are on the crystal's structure and ground state.", "r²SCAN puts Cu's and Ag's filled d levels too high, so such a compound's gap is typically 0.6 to 1.1 eV too narrow, and can close."], "caution": "Some of these results are doubtful; see the notes after them.", "structure": {"cell": {"a": 14.556, "b": 4.07, "c": 7.088, "beta": 117.98}, "sites": [["Y", "4i", 0.2496, 0, 0.255], ["Cu", "4i", 0.0642, 0, 0.4056], ["Se", "4i", 0.1267, 0, 0.7954], ["Se", "4i", 0.3805, 0, 0.7058]], "relaxed_in": "r²SCAN", "starting_structure": "a guess, made by putting other elements into another crystal's structure, and relaxing or resizing it with learned potentials"}, "values": {"host_band_gap_eV": 1.97, "stable_charges": [2, 1, 0], "further_charges_may_be_stable": true, "transition_levels": [{"charges": "+2/+1", "above_valence_band_eV": 1.41, "below_conduction_band_eV": 0.56}, {"charges": "+1/0", "above_valence_band_eV": 1.83, "below_conduction_band_eV": 0.13, "kind": "probably a shallow donor"}], "formation_energy_with_fermi_level_at_valence_band_top_eV": {"+2": 1.34, "+1": 2.75, "0": 4.58}, "formation_energy_with_fermi_level_in_mid_gap_eV": 3.31, "growth_for_these_energies": {"favours_the_defect": "most", "chemical_potentials_from_elements_at_0_K_eV": {"Y": -4.78, "Cu": 0.0}, "in_equilibrium_with": ["elemental Cu", "solid Cu₃Se₂ from the Materials Project", "solid Y₂Se₃ from the Materials Project"]}, "unpaired_electrons": {"+2": 0, "+1": 1, "0": 0}}, "ground_state": {"method": "r²SCAN", "program": "our DFT code", "energy_above_hull_meV_per_atom": 3, "magnetic_order": "none"}, "notes_on_the_results": {"notes": ["Aligned by the mean electrostatic potential, HSE06's valence-band top lies 0.46 eV below r²SCAN's, and its conduction-band bottom 0.09 eV above r²SCAN's, whose gap is 1.42 eV with the supercell's settings. Unless it is said below, a deep level stays put while those edges move, so its depth changes by that edge's shift.", "At a charge of +1 and 0 the electron has a wide orbital made of the band's own states, so that electron's energy is counted from the conduction-band bottom, and moves with it from r²SCAN to HSE06.", "At a charge of +2, it has 4 Se at 2.59 to 2.71 Å and 1 Cu at 3.01 Å, where Cu had 4 Se at 2.46 Å and 1 Cu at 2.76 Å, and lies 0.4 Å off the site. At a charge of +1, with one unpaired electron and 59% of the atoms' spin on two Y, it has 4 Se at 2.61 to 2.75 Å and 1 Cu at 3.05 Å, where Cu had 4 Se at 2.46 Å and 1 Cu at 2.76 Å, and lies 0.4 Å off the site. At a charge of 0, it has 4 Se at 2.61 to 2.74 Å and 1 Cu at 3.04 Å, where Cu had 4 Se at 2.46 Å and 1 Cu at 2.76 Å, and lies 0.4 Å off the site.", "These energies put the crystal 3 meV per atom above its competing phases of other formulas, which is within the functional's error, so it is taken as level with them, which narrows the chemical potentials' range or fixes them.", "The following capture's numbers are only for information, and aren't settled, since a carrier has a wide orbital, which so small a cell confines. At a charge of +1 the defect can capture a hole from the valence-band top, which frees 1.41 eV. The atoms then move, by 1.9 amu^½ Å in mass-weighted distance, and give 0.20 eV to phonons, so the emission peaks at 1.20 eV. Of that relaxation, 0.08 eV is the correction for the cell's size, mostly for the ions' polarisation beyond it. The motion and its forces are only those within the cell. By the forces that set off that motion, the phonons' mean energy is 23 meV, and so the Huang–Rhys factor is 8.9. That makes the band 0.16 eV wide at half its height in the cold, and 0.25 eV at 300 K. The two states' parabolas cross 1.8 eV up, which is the classical barrier to capture without light. Any error in HSE06's gap passes into these energies.", "No run was made at a negative charge, since the search stops where PBEsol shows no level of the defect's own for more electrons, so such a state isn't ruled out.", "The level (+1/0) is probably shallow, since nearly all of its depth is the correction for the cell's size. Only the nearest neighbours are listed, so longer bonds may be left out. Where Y has a partly filled d shell, its levels are less sure, since r²SCAN misplaces such a shell."], "on_the_method": {"known_error": "This sort of defect wasn't checked systematically, but donors' levels deeper than 0.1 eV were 0.4 eV from measured ones on average, and anion vacancies' 0.6 eV; formation energies were 0.5 eV off for Schottky and Frenkel pairs, nearly all in halides, and a like calculation of neutral oxygen vacancies was 0.8 eV off."}}, "run_times": {"this_property": ["Our DFT code, r²SCAN single point (8 atoms, 48 k-points): 8 s on 4 vCPUs (Intel Xeon).", "Our DFT code, HSE06 single point with band energies (8 atoms, 108 k-points, bands at 2 k-points): 66 s on 16 vCPUs (AMD EPYC).", "Our DFT code, r²SCAN single point with band energies (8 atoms, 108 k-points, bands at 4 k-points): 11 s on 4 vCPUs (Intel Xeon).", "Our DFT code, r²SCAN DFPT Γ-point phonons, permittivity and Born charges with their ground state (8 atoms, 135 k-points, further k-points of its own for the field's response): 59 s on 16 vCPUs (AMD EPYC).", "pydefect, finite-size charge corrections, 9 runs: 1 to 2 s each on 4 vCPUs (AMD EPYC), summing to 17 s.", "Its runs, timed or not, include those on the perfect crystal, and any on an element, but not those behind its hull of competing phases."]}}